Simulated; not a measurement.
{"formula": "BaSiN2", "space_group": "Cmce", "property": "point defect", "of": {"defect": "N on Si's site"}, "method": {"name": "HSE06 supercell at one k-point, with the atoms held where r²SCAN left them after a search in PBEsol, and corrected for its size", "program": "VASP 6.6.1, with our DFT code for the band gap and the permittivities, and pydefect 0.10.1 for the correction", "known_error": "This sort of defect wasn't checked systematically, but donors' levels deeper than 0.1 eV were 0.3 eV from measured ones on average, and anion vacancies' 0.5 eV; it binds localised holes less deeply than our study in r²SCAN, by up to 2 eV in the widest gaps."}, "notes": ["Charges from +1 to −1 were calculated, in a supercell of 64 atoms whose images lie 9.9 Å apart. There, at one mean-value k-point, away from Γ, VASP relaxed twelve defect structures with PBEsol, and then, with r²SCAN, the best at each charge that the defect held. A relaxation stops, often at its first step in the second functional, once it is predicted to gain under 4 meV more in the first or 8 meV in the second, and that gain is counted. One that runs out of steps may have up to 50 meV left. The size correction (after Kumagai and Oba) uses a static permittivity of 14.2 to 15.8 by axis.", "Only the nearest neighbours are listed, so longer bonds may be left out.", "The remaining notes are on the crystal's structure and ground state.", "The gap in r²SCAN is typically 20 to 30% too narrow, by our tests."], "caution": "Some of these results are doubtful; see the notes after them.", "structure": {"cell": {"a": 5.612, "b": 11.447, "c": 7.594}, "sites": [["Ba", "8f", 0, 0.1639, 0.0639], ["Si", "8f", 0, 0.0487, 0.6402], ["N", "8e", 0.25, 0.4045, 0.25], ["N", "8f", 0, 0.1012, 0.4201]], "relaxed_in": "r²SCAN", "starting_structure": "a measured one from the Crystallography Open Database"}, "values": {"host_band_gap_eV": 4.12, "stable_charges": null, "transition_levels": [{"charges": "+1/0", "above_valence_band_eV": null, "below_conduction_band_eV": null}, {"charges": "0/-1", "above_valence_band_eV": null, "below_conduction_band_eV": null}]}, "ground_state": {"method": "r²SCAN", "program": "our DFT code", "energy_above_hull_meV_per_atom": 0, "magnetic_order": "none"}, "notes_on_the_results": {"notes": ["VASP then ran HSE06 on four of the defect's structures and on the perfect cell, with the atoms held. Those are the states that were stable in r²SCAN or might become so, and the hybrid hasn't tested any other charge. The valence-band top is the perfect cell's highest level, moved by r²SCAN's step from its k-point to the true top, and the gap of 4.1 eV is HSE06's by our DFT code.", "The study in r²SCAN has these doubts. A separate search, for the crystal's doping limits, found this defect lower, with a formation energy at the valence-band top of 4.15 eV at a charge of +2, 7.42 eV at −1, 10.03 eV at −2, 13.14 eV at −3, 16.44 eV at −4, 19.68 eV at −5, 24.41 eV at −6 and 28.49 eV at −7. So which charges are stable isn't settled, nor is any level or energy that this undercuts. The hybrid ran only on its structures, so a level beside a charge of +2, +1, 0, −1, −2, −3, −4, −5, −6 and −7 isn't settled here either.", "As the Fermi level rises through the gap, the defect's charge seems to go from +1 to 0, then −1. (+1/0) isn't settled, and came out 1.52 eV above the valence-band top and 2.60 eV below the conduction-band bottom. (0/−1) isn't settled, and came out 1.91 eV above the valence-band top and 2.22 eV below the conduction-band bottom.", "Counting from the valence-band top, the study from r²SCAN's energies, in the same gap, has (+1/0) unsettled at 1.55 eV; (0/−1) at 1.93 eV. That study's energy at a charge of 0 isn't plain r²SCAN's, whose self-interaction tends to spread a carrier. The trapped hole's energy is taken from its orbital, as calculated in the same structure without that carrier. Not all of that study's levels are settled.", "At a charge of +1, it has 3 N at 1.36 Å, where Si had 4 N at 1.72 to 1.78 Å (of which 1 N is now 2.77 Å away), and lies 0.6 Å off the site. At a charge of 0, with one unpaired electron and 44% of the atoms' spin on one N, it has 3 N at 1.41 to 1.44 Å, where Si had 4 N at 1.72 to 1.78 Å (of which 1 N is now 2.88 Å away), and lies 0.7 Å off the site. At a charge of −1, it has 3 N at 1.48 to 1.55 Å, where Si had 4 N at 1.72 to 1.78 Å (of which 1 N is now 3.07 Å away), and lies 0.8 Å off the site.", "At a charge of +1, HSE06 leaves a force of 0.9 eV/Å, net of any in the perfect cell, on an atom, so that state might gain up to some tenths of an eV by relaxing. With self-interaction taken out, the study in r²SCAN traps a hole 1.93 eV from the valence-band top, at a charge of 0. Methods can differ by half an eV or more on such a carrier, even on one structure.", "HSE06 often makes so wide a gap too narrow, by a few tenths of an eV or, in the widest, by over 2 eV, so levels may lie further from one edge or both than is given, and one just inside the true gap may be missed."]}, "run_times": {"this_property": ["Our DFT code, r²SCAN single point (16 atoms, 45 k-points): 7 s on 4 vCPUs (AMD EPYC).", "Our DFT code, HSE06 single point with band energies (16 atoms, 32 k-points, bands at 4 k-points): 44 s on 16 vCPUs (AMD EPYC).", "Our DFT code, r²SCAN single point with band energies (16 atoms, 90 k-points, bands at 4 k-points): 12 s on 4 vCPUs (AMD EPYC).", "Our DFT code, r²SCAN DFPT Γ-point phonons, permittivity and Born charges with their ground state (16 atoms, 45 k-points, further k-points of its own for the field's response): 33 s on 16 vCPUs (AMD EPYC).", "pydefect, finite-size charge corrections, 18 runs: 2 to 6 s each on 4 vCPUs (AMD EPYC), summing to 57 s.", "Its runs, timed or not, include those on the perfect crystal, and the semilocal search for the defect's structures."]}}